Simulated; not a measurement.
{"formula": "MgCrB4", "space_group": "Pbam", "property": "orbital make-up of the electronic states", "method": {"name": "r²SCAN, with Löwdin's projections of the states", "program": "our DFT code", "known_error": "In our tests on 61 crystals, our DFT code and VASP agreed within 0.05 eV on a centre and 1 point on a share nine times in ten, but another choice of orbitals often changes a share by 10 to 60% of itself, and typically moves a centre by 0.1 eV, or by 0.3 for an early metal's d and 0.7 for a metal's p."}, "notes": ["Our DFT code projects the states on free atoms' orbitals, made orthogonal by Löwdin's method, and our own script averages over energy, so counts and shares are approximate.", "A shell's centre is the mean energy of the middle 80% of its filled states, over all its element's atoms, and its marks are the means around their 10% and 90% points. Its count includes its share of the bonds, so a formally empty shell has one too.", "Energies are from the valence-band top, and states are counted down to −17 eV. A shell may have gaps between its marks, so its centre is a mean and needn't be a level. Weight in a distant band can pull a mark far out, and the centre too.", "The shares of the highest filled and the lowest empty state are means over any states that are degenerate with them. Those within 0.3 eV can differ, since a flatter band nearby can outweigh that state.", "The rest of the states lies in shells that aren't named, such as most elements' outer s, or in no orbital, as between the atoms. Most metals' empty p shells aren't projected on, so their neighbours' counts and shares take in part of that weight.", "The remaining notes are on the crystal's structure and ground state.", "r²SCAN can choose the wrong magnetic order, or give one to a crystal that really has none."], "caution": "The crystal's structure or ground state is in some doubt; see the notes after the results.", "structure": {"cell": {"a": 5.839, "b": 11.219, "c": 3.306}, "sites": [["Mg", "4g", 0.1232, 0.1517, 0], ["Cr", "4g", 0.1302, 0.4166, 0], ["B", "4h", 0.0135, 0.6963, 0.5], ["B", "4h", 0.117, 0.5509, 0.5], ["B", "4h", 0.1333, 0.969, 0.5], ["B", "4h", 0.2053, 0.8156, 0.5]], "relaxed_in": "r²SCAN", "starting_structure": "a calculated one from the Open Quantum Materials Database"}, "values": {"filled_shells": {"Cr 3d": {"electrons_per_atom": 5.0, "centre_eV": -2.89, "lower_mark_eV": -7.0, "upper_mark_eV": -1.1}, "B 2p": {"electrons_per_atom": 2.7, "centre_eV": -4.5, "lower_mark_eV": -9.6, "upper_mark_eV": -1.4}}, "shares_within_0.3_eV_of_the_valence_band_top_percent": {"B 2p": 50, "Cr 3d": 43, "the rest": 7}, "shares_within_0.3_eV_of_the_conduction_band_bottom_percent": {"Cr 3d": 60, "B 2p": 35, "the rest": 5}, "shares_of_the_highest_filled_state_percent": {"B 2p": 56, "Cr 3d": 37, "the rest": 8}, "shares_of_the_lowest_empty_state_percent": {"Cr 3d": 52, "B 2p": 41, "the rest": 7}}, "ground_state": {"method": "r²SCAN", "program": "our DFT code", "energy_above_hull_meV_per_atom": 0, "magnetic_order": "antiferromagnetic"}, "notes_on_the_results": {"notes": ["The remaining notes are on the crystal's structure and ground state.", "Calculated moments can open a gap as narrow as this crystal's in one that is really a metal, as r²SCAN's do in TaSe₂, though a real gap may also be wider."]}, "run_times": {"this_property": ["Our DFT code, r²SCAN single point with density of states (48 atoms, 144 k-points, 450-point k-mesh for the density of states, spin-polarised): 2.5 min on 16 vCPUs (AMD EPYC)."]}}